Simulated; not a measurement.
{"formula": "SnSe", "space_group": "Pnma", "property": "relaxed structure and ground state", "method": {"name": "vdW-DF-cx", "program": "VASP 6.6.1", "in_general": "The crystal is relaxed with density functional theory in VASP, a plane-wave PAW code, using vdW-DF-cx, a nonlocal van der Waals functional, with spin. DFT starts from a learned potential's guess (PET-MAD or PET-OMat) where that lies near the starting structure, and from the starting structure too where the guess goes far. A few collinear magnetic orders are tried wherever a moment survives, and the relaxation keeps the starting symmetry unless such an order lowers it. All this is at 0 K, for perfectly ordered crystals, without zero-point energy, spin–orbit coupling or a Hubbard U. VASP gives the energies, forces and stresses, and our own optimiser moves the atoms and the cell, with the stress corrected for the finite cutoff."}, "values": {"volume_Å3_per_atom": 26.21, "density_g_per_cm3": 6.26, "formation_energy_eV_per_atom": -0.454, "band_gap_eV": 0.43, "least_direct_gap_eV": 0.54, "magnetic_order": "none"}, "structure": {"cell": {"a": 11.472, "b": 4.17, "c": 4.384}, "sites": [["Sn", "4c", 0.1177, 0.25, 0.0946], ["Se", "4c", 0.3569, 0.25, 0.0222]], "relaxed_in": "vdW-DF-cx", "starting_structure": "a calculated one from the Materials Project", "before_relaxation": {"space_group": "Pnma", "cell": {"a": 11.664, "b": 4.126, "c": 4.701}, "sites": [["Sn", "4c", 0.1188, 0.25, 0.1234], ["Se", "4c", 0.3514, 0.25, 0.0092]]}}, "notes_on_the_results": {"notes": ["Relaxed SnSe: space group Pnma, 8 atoms in the primitive cell, 26.21 Å³ per atom, 6.26 g/cm³", "Neighbours: Sn has 6 Se (3 at 2.76 to 2.82 and 3 at 3.28 to 3.43 Å) and 2 Sn at 3.51 Å [1 more Se at 4.03 Å]. Se has 6 Sn (3 at 2.76 to 2.82 and 3 at 3.28 to 3.43 Å).", "The strongest bonds, judged by their lengths, form layers, and the shortest contact between those is Sn–Se at 3.43 Å.", "Formation energy: −0.454 eV per atom, from white Sn (space group I4_1/amd; vdW-DF-cx puts this form 56 meV per atom lower than grey Sn) and trigonal Se (space group P3_121).", "Magnetism: no moments survive from a start with parallel spins.", "Band gap (vdW-DF-cx): 0.43 eV, indirect, from a point near k = (0, 0, 0.36) to a point near k = (0.01, 0.33, 0). The least direct gap is 0.54 eV, at a point near k = (0, 0.32, 0). Here k is in the reciprocal axes of the conventional cell."]}, "run_times": {"this_calculation": ["VASP, vdW-DF-cx single point (8 atoms, 24 k-points, spin-polarised, light settings): 41 s on 16 vCPUs (AMD EPYC).", "The learned potential PET-OMat, finite-difference Hessian to precondition DFT's relaxation, 3 runs (8 atoms): 6 to 12 s each on 4 vCPUs (AMD EPYC), summing to 29 s.", "VASP, vdW-DF-cx relaxation, 3 runs (8 atoms): from 2.5 min (50 k-points, 5 steps) to 4.4 min (48 k-points, 8 steps) on 16 vCPUs (AMD EPYC), summing to 9.8 min.", "VASP, vdW-DF-cx single point with band energies (8 atoms, 100 k-points, bands at 209 k-points): 2.3 min on 16 vCPUs (AMD EPYC).", "Together these used 3.4 vCPU-hours."]}}